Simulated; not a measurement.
{"formula": "GdAs", "space_group": "Fm-3m", "property": "relaxed structure and ground state", "method": {"name": "vdW-DF2", "program": "VASP 6.6.1", "in_general": "The crystal is relaxed with density functional theory in VASP, a plane-wave PAW code, using vdW-DF2, a nonlocal van der Waals functional, with spin. DFT starts from a learned potential's guess (PET-MAD or PET-OMat) where that lies near the starting structure, and from the starting structure too where the guess goes far. A few collinear magnetic orders are tried wherever a moment survives, and the relaxation keeps the starting symmetry unless such an order lowers it. All this is at 0 K, for perfectly ordered crystals, without zero-point energy, spin–orbit coupling or a Hubbard U. VASP gives the energies, forces and stresses, and our own optimiser moves the atoms and the cell, with the stress corrected for the finite cutoff."}, "structure": {"cell": {"a": 6.058}, "sites": [["Gd", "4a", 0, 0, 0], ["As", "4b", 0.5, 0.5, 0.5]], "relaxed_in": "vdW-DF2", "starting_structure": "a measured one from the Crystallography Open Database", "before_relaxation": {"space_group": "Fm-3m", "cell": {"a": 5.854}, "sites": [["Gd", "4a", 0, 0, 0], ["As", "4b", 0.5, 0.5, 0.5]]}}, "values": {"volume_Å3_per_atom": 27.8, "density_g_per_cm3": 6.94, "formation_energy_eV_per_atom": -1.532, "band_gap_eV": 0.12, "least_direct_gap_eV": 0.58, "magnetic_order": "antiferromagnetic", "net_spin_moment_μB_per_formula_unit": 0.0, "largest_atomic_spin_moment_μB": 6.91}, "measured": ["Measured at an unlisted temperature: a = 5.854 Å (Wyckoff, Crystal Structures, volume 1, 1963; COD 9008637). The relaxed volume is 10.8% larger."], "notes_on_the_results": {"notes": ["Relaxed GdAs: space group Fm-3m, 2 atoms in the primitive cell, 27.80 Å³ per atom, 6.94 g/cm³", "Neighbours: Gd has 6 As at 3.03 Å [GdAs₆ octahedron]. As has 6 Gd at 3.03 Å.", "Formation energy: −1.532 eV per atom, from hcp Gd (space group P6_3/mmc, antiferromagnetic in vdW-DF2, unlike the real metal) and grey As (space group R-3m).", "Magnetism: antiferromagnetic, with no net moment. Spins are opposed in half of the Gd–Gd pairs at 4.28 Å and in all at 6.06 Å. The spins form alternating (111) layers, 3.5 Å apart. The moments within atomic spheres, whose radii are about 0.4 of each atom's shortest bond and so grow with it, are Gd ±6.91 μB.", "This is the lowest state found from four collinear starts. On the structure relaxed from parallel spins, rougher runs with fewer k-points give the states these energies in meV per Gd, by the share of Gd–Gd pairs that are opposed: this order (half at 4.28 Å and all at 6.05 Å), −3.6; 2/3 at 4.28 Å and 1/3 at 6.05 Å, −2.3; 2/3 at 4.28 Å and none at 6.05 Å, −1.7; parallel, 0. With each relaxed and with the full k-points, this state lies 4.6 meV per Gd below parallel spins.", "Band gap (vdW-DF2): 0.12 eV, indirect. The least direct gap is 0.58 eV. That is in the zone of the magnetic cell, which is twice as large as the crystal's primitive cell and folds its bands."]}, "run_times": {"this_calculation": ["VASP, vdW-DF2 single point, 7 runs (spin-polarised, light settings): from 21 s (2 atoms, 5×5×5 k-mesh) to 3.6 min (8 atoms, 256 k-points) on 16 vCPUs, summing to 11 min.", "The learned potential PET-OMat, finite-difference Hessian to precondition DFT's relaxation, 4 runs: from 8 s to 10 s (both of those: 2 atoms) on 4 vCPUs (AMD EPYC), summing to 34 s.", "VASP, vdW-DF2 relaxation, 4 runs (spin-polarised, 3 steps): from 2.4 min (2 atoms, 1,024 k-points) to 13 min (4 atoms, 1,372 k-points) on 16 vCPUs, summing to 23 min.", "VASP, vdW-DF2 single point with band energies (4 atoms, 1,372 k-points, bands at 171 k-points, spin-polarised): 4.7 min on 16 vCPUs (Intel Xeon).", "Together these used 10 vCPU-hours."]}}